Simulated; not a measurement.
{"formula": "CsK6O2", "space_group": "P-31m", "property": "magnetic ground state among collinear orders", "method": {"name": "r²SCAN+rVV10", "program": "dft", "known_error": "On metals with no moment on V to Ni or in an f shell in our tests, it told rightly whether a magnet has a net moment or is an antiferromagnet in 4 of 7, gave moments to 7 of 18 that have no magnetic order, and made weak magnets' moments several times too large. Its competing phases and elements may have used any of our builds. Put on one zero, their energies agreed within 0.13 meV per atom in nine of ten, but about one magnetic run in fifty ended in another state."}, "notes": ["The moments are spins alone, and a site's is that within a sphere whose radius is about 0.4 of its atom's shortest bond."], "caution": "Some of these results are doubtful; see the notes after them.", "structure": {"cell": {"a": 7.047, "c": 11.538}, "sites": [["Cs", "1a", 0, 0, 0], ["K", "6k", 0.3914, 0, 0.3761], ["O", "2d", "1/3", "2/3", 0.5]], "relaxed_in": "r²SCAN+rVV10", "starting_structure": "a calculated one from the Alexandria database"}, "values": {"magnetic_order": "ferromagnetic", "kind_of_order_is_decided_in_this_method": false, "net_moment_μB_per_formula_unit": 0.57, "magnetisation_T": 0.013, "site_moments_μB": {"Cs": 0.05, "O": 0.03}, "spin_polarisation_at_fermi_level_percent": -18, "list_of_orders": [{"order": "parallel spins", "energy_meV_per_magnetic_atom": 0}, {"order": "no moments", "energy_meV_per_magnetic_atom": 23}]}, "ground_state": {"method": "r²SCAN+rVV10", "program": "dft", "energy_above_hull_meV_per_atom": 42}, "notes_on_the_results": {"notes": ["By their coarse meshes of k-points, the list's energies can be several meV off.", "The polarisation is averaged over about 0.1 eV, and is negative since it favours the minority spin.", "The magnetic order is undecided, since no order with opposed spins was tried. The values are for parallel spins. DFT often gives a metal weak moments that the real one lacks, so this one's may not be real.", "This is the lowest state found from two collinear starts. The list's distances and energies, per Cs or O atom, are from rougher runs with fewer k-points, on the structure relaxed from parallel spins. With the two compared states relaxed and with the full k-points, the best other state lies 20 meV per Cs or O atom higher. Most of the moment lies outside the spheres of the atoms that count as magnetic, so these energies aren't couplings between those atoms' spins."]}}